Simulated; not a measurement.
{"formula": "Sc2GeTe", "space_group": "R3m", "property": "Bader charges", "method": {"name": "r²SCAN, with Bader's analysis of the density", "program": "our DFT code", "known_error": "In our tests on over 100 crystals, our DFT code's and VASP's mean charges of an element differed by 0.01 e in the median, and by about 0.3 e at most, in perchlorates, where our DFT code's match a calculation with all the electrons."}, "notes": ["A Bader charge is not an oxidation state: in a salt it's usually smaller, and in an alloy it also counts how the atoms share the space.", "Our own script averages the atoms' charges, and gives any maximum of the density on a bond between two like atoms of a non-metal or metalloid to those atoms.", "Electrons between the atoms, as in an electride, count as an atom's unless the density has a maximum there.", "The values leave out spin–orbit coupling."], "caution": "The crystal's structure or ground state is in some doubt; see the notes after the results.", "values": {"mean_charges_e": {"Sc": 1.59, "Ge": -1.89, "Te": -1.28}, "mean_basin_volumes_Å3": {"Sc": 12.2, "Ge": 32.2, "Te": 37.9}}, "structure": {"cell": {"a": 4.006, "c": 20.411}, "sites": [["Sc", "3a", 0, 0, 0], ["Sc", "3a", 0, 0, 0.191], ["Ge", "3a", 0, 0, 0.5931], ["Te", "3a", 0, 0, 0.7634]], "relaxed_in": "r²SCAN", "starting_structure": "a calculated one from the Alexandria database"}, "ground_state": {"method": "r²SCAN", "program": "our DFT code", "energy_above_hull_meV_per_atom": 95, "magnetic_order": "none"}, "notes_on_the_results": {"notes": ["The remaining notes are on the crystal's structure and ground state.", "The crystal lies 95 meV per atom above another structure of this formula, one built by analogy with a form of Sc₂CTe, in space group P6_3/mmc."]}, "run_times": {"this_property": ["Our DFT code, r²SCAN single point with Bader charges (4 atoms, 2,704 k-points): 37 s on 4 vCPUs (AMD EPYC)."]}}